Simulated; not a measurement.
{"formula": "Fe2BP3O12", "space_group": "P6_3/m", "property": "each d shell's own U and V, and the gap and moments with them", "method": {"name": "linear response for U and V, starting from the crystal as relaxed in r²SCAN+U (U = 2.5 eV on Fe)", "program": "dft", "settings": {"element": "Fe"}, "run_in": "PBEsol+U+V", "as_run": ["The DFT code calculated U and V by linear response in PBEsol, in the ground state's magnetic order and with no atom moved, and repeated that until they were self-consistent."], "by_quantity": ["band gap, spin moment of Fe: PBEsol with its own U and V"], "in_general": "U, the repulsion within a d shell, and V, that with the ligands' p shells, come from their occupations' response to shifted levels, self-consistently in PBEsol, on the ground state's structure and magnetic order. A U belongs to its functional and orbitals, here the 2+ ions'. Gaps missed measured ones by 0.7 eV on average. A 3d oxide's valence top can be falsely O p, as in LiCoO₂. The DFT code calculates the states, their responses and each U and V. Our own scripts take means, gaps and orbitals' shares from its outputs, and the middle of any V that it gives only as a range.", "caveats": ["U and V are calculated, but the orbitals on which they act were chosen here partly for giving gaps nearer to some measured ones, perhaps including this crystal's."]}, "notes": ["The DFT code calculated U and V by linear response in PBEsol, in the ground state's magnetic order and with no atom moved, and repeated that until they were self-consistent."], "values": {"mean_U_by_linear_response_in_eV": 6.6, "mean_V_to_the_ligands_by_linear_response_in_eV": 1.33, "band_gap_by_PBEsol+U+V_in_eV": 3.71, "largest_moment_of_an_atom_by_PBEsol+U+V_in_μB": 3.94, "d_share_of_the_valence-band_top_by_PBEsol+U+V_in_%": 4}, "structure": {"cell": {"a": 8.037, "c": 7.44}, "sites": [["Fe", "4f", "1/3", "2/3", 0.0485], ["B", "2a", 0, 0, 0.25], ["P", "6h", 0.3601, 0.0452, 0.25], ["O", "6h", 0.0577, 0.1903, 0.25], ["O", "6h", 0.1251, 0.5219, 0.25], ["O", "12i", 0.1629, 0.7298, 0.5798]], "relaxed_in": "r²SCAN+U (U = 2.5 eV on Fe)", "starting_structure": "a measured one from the Crystallography Open Database"}, "notes_on_the_results": {"notes": ["U: Fe 6.60 eV. V: Fe–O 1.53 eV at 1.93 Å and 1.12 eV at 2.11 Å.", "Raising the d levels of one Fe atom drives electrons out of its shell at 0.175 per eV with the potential held, and at 0.0881 once the other electrons have responded. U is roughly the difference of those two rates' reciprocals.", "Occupations of the natural d orbitals, out of 1: Fe, 5.68 electrons, majority 1.00 × 5 and minority 0.22 × 2, 0.09 × 2, 0.08.", "Band gap: U and V give 3.71 eV, the same U alone gives 3.22 eV, and plain PBEsol gives 1.24 eV.", "Moments within atomic spheres, with U and V, with the same U alone and with neither, in turn: Fe 3.94, 4.02 and 3.75 μB.", "Within 0.3 eV of the k-mesh's band edges, the valence band is 94% O p and 4% Fe d, and the conduction band 89% Fe d and 8% O p. Here d is counted on the 2+ ions' orbitals. So large a U sinks the filled d levels too far: the top came out mostly O p even in oxides whose real top is a 3d shell's, such as LiCoO₂, so this can't show whether the real top is d or p."]}, "run_times": {"this_calculation": ["PBEsol+U+V self-consistent Hubbard parameters by DFPT with ground states and bands (36 atoms, 2×2×2 k-mesh, 2×2×2 q-mesh, spin-polarised): 35 min on 32 vCPUs (Intel Xeon)."]}}